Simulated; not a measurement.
{"formula": "HgCdS2", "space_group": "P-4m2", "property": "pair of antisites", "of": {"defect": "Cd and Hg on each other's sites", "charge": 0}, "method": {"name": "r²SCAN+rVV10 supercell, relaxed in a fixed cell", "program": "dft", "known_error": "It wasn't checked against measurement; in our tests larger cells changed it by up to 0.52 eV, and may change it by more where the two atoms aren't neighbours or leave their sites."}, "notes": ["Two nearby atoms of unlike elements, from among Cd and Hg, were exchanged in a supercell of 64 atoms that repeats every 11.8 Å, and all atoms were relaxed in the fixed cell.", "Only the neutral defect was calculated, though in a crystal with a gap a charged one may cost less.", "The values leave out spin–orbit coupling.", "The remaining notes are on the crystal's structure and ground state.", "Without spin–orbit coupling, a narrow gap in r²SCAN+rVV10 of a compound of Sb, Te, Hg or Tl can be too wide as well as too narrow."], "structure": {"cell": {"a": 4.16, "c": 5.85}, "sites": [["Hg", "1a", 0, 0, 0], ["Cd", "1c", 0.5, 0.5, 0.5], ["S", "2g", 0, 0.5, 0.2533]], "relaxed_in": "r²SCAN+rVV10", "starting_structure": "a calculated one from the Open Quantum Materials Database"}, "values": {"energy_to_exchange_two_nearby_atoms_eV": -0.01}, "ground_state": {"method": "r²SCAN+rVV10", "program": "dft", "energy_above_hull_meV_per_atom": 26, "magnetic_order": "none"}, "notes_on_the_results": {"notes": ["The pair is Cd–Hg (4.15 Å), whose exchange takes −0.01 eV. Since that is below zero, the crystal is lower with some atoms exchanged than in this order.", "The mean distance to the atoms that were nearest to each site goes from 2.53 to 2.55 Å with Hg on Cd's site (4 S) and from 2.55 to 2.53 Å with Cd on Hg's site (4 S).", "The crystal's gap in r²SCAN+rVV10 is 0.60 eV, and the swap leaves no level deep in it, and no free electrons or holes.", "A learned potential (PET-OMat) gave DFT its first guess, and found no other low minimum by pushing the atoms around this pair, leaving aside any in which it goes back."]}, "run_times": {"this_property": ["The learned potential PET-OMat, relaxations of a supercell with an antisite pair (64 atoms, 1 defect position): 29 s on 16 vCPUs (AMD EPYC).", "r²SCAN+rVV10 relaxation in a fixed cell, 2 runs (64 atoms, 9 k-points): 47 s (2 steps) and 58 s (4 steps) on 16 vCPUs (Intel Xeon).", "r²SCAN+rVV10 single point, 3 runs (64 atoms): from 95 s (9 k-points, spin-polarised) to 2.7 min (32 k-points) on 16 vCPUs (Intel Xeon), summing to 6.2 min.", "r²SCAN+rVV10 single point (4 atoms, 144 k-points): 9 s on 4 vCPUs (Intel Xeon).", "Together these used 2.3 vCPU-hours.", "Its runs, timed or not, include those on the perfect crystal."]}}